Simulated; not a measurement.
{"formula": "Sr3H5Br", "space_group": "Cmcm", "property": "relaxed structure and formation energy", "method": {"name": "r²SCAN", "program": "dft", "known_error": "On compounds other than oxides and halides in our tests, it missed measured formation enthalpies by 0.06 eV per atom and volumes by 1.6% on average. Its competing phases and elements may have used any of our builds. Put on one zero, their energies agreed within 0.13 meV per atom in nine of ten, but about one magnetic run in fifty ended in another state."}, "notes": ["A learned potential took the relaxation's first steps, and DFT finished it. No distortion of lower symmetry was looked for, except any that an order of spins or orbitals brings, so the crystal may be unstable against one.", "The hull is built from a list of measured and predicted phases of these elements, in the same method. Most of those were relaxed by a learned potential and then loosely by DFT, which in a few left the potential's cell as it was.", "The formation energy leaves out zero-point energy, which matters with so much hydrogen.", "A label such as Sr1 counts that element's sites, in the structure's order.", "Our list of phases has no other structure of this formula, so none was compared.", "The gap in r²SCAN is typically 20 to 30% too narrow, by our tests."], "values": {"formation_energy_eV_per_atom": -0.962, "energy_above_hull_meV_per_atom": 22, "cohesive_energy_eV_per_atom": 3.01, "band_gap_eV": 2.92, "gap_is_direct": false, "least_direct_gap_eV": 3.18, "density_g_per_cm3": 3.71, "volume_Å3_per_atom": 17.3, "magnetic_order": "none", "dimensions_of_bonding": 3, "is_polar": false, "nearest_neighbours_Å": {"Sr–H": 2.39, "Sr–Br": 3.23}, "neighbours": {"Sr1": "8 H (4 at 2.45, 2 at 2.55 and 2 at 3.15 Å) and 3 Br (1 at 3.40 and 2 at 3.80 Å)", "Sr2": "7 H at 2.39 to 2.64 Å and 2 Br at 3.23 Å (Br–Sr–Br 77°)", "H1": "6 Sr (4 at 2.64 and 2 at 3.15 Å)", "H2": "4 Sr (1 at 2.45, 2 at 2.54 and 1 at 2.55 Å)", "H3": "4 Sr (1 at 2.39, 2 at 2.45 and 1 at 2.50 Å)", "Br": "7 Sr (4 at 3.23, 1 at 3.40 and 2 at 3.80 Å)"}, "shortest_distances_of_other_pairs_Å": {"Sr–Sr": 3.41}, "lowest_mixture_of_other_formulas": [{"formula": "Sr7H12Br2", "space_group": "P-6", "share_of_atoms": 0.933, "formation_energy_eV_per_atom": -0.939, "structure_is_from": "the Materials Project"}, {"formula": "SrHBr", "space_group": "P4/nmm", "share_of_atoms": 0.067, "formation_energy_eV_per_atom": -1.609, "structure_is_from": "the Materials Project"}], "energy_above_that_mixture_meV_per_atom": 22}, "structure": {"cell": {"a": 4.023, "b": 13.23, "c": 11.702}, "sites": [["Sr", "4c", 0, 0.0885, 0.25], ["Sr", "8f", 0, 0.3761, 0.0405], ["H", "4a", 0, 0, 0], ["H", "8f", 0, 0.1926, 0.0661], ["H", "8f", 0, 0.4578, 0.6421], ["Br", "4c", 0, 0.8318, 0.25]], "relaxed_in": "r²SCAN", "before_relaxation": {"source": "a calculated one from the Alexandria database", "space_group": "Cmcm", "cell": {"a": 4.022, "b": 13.213, "c": 11.669}, "sites": [["Sr", "4c", 0, 0.0876, 0.25], ["Sr", "8f", 0, 0.3756, 0.0403], ["H", "4a", 0, 0, 0], ["H", "8f", 0, 0.1919, 0.0663], ["H", "8f", 0, 0.4587, 0.6422], ["Br", "4c", 0, 0.8302, 0.25]]}}, "notes_on_the_results": {"notes": ["Through its 8 H and 3 Br, Sr1 shares faces with 12 Sr, and corners with 10 Sr. Through its 7 H and 2 Br, Sr2 shares faces with 8 Sr, edges with 3 Sr, and corners with 6 Sr.", "The formation energy is relative to fcc Sr (ferromagnetic in r²SCAN, unlike the real metal; the moments lower that metal by about 8 meV per Sr atom), H₂ molecules and solid Br₂.", "The relaxed crystal is itself among the listed phases, one from Alexandria.", "No moments survive from a start with parallel spins.", "The band gap is indirect, from the zone-boundary point k = (0, 1, 0) to a point near k = (0.53, 0, 0). The least direct gap lies at Γ. Here k is in the reciprocal axes of the conventional cell."]}, "run_times": {"relaxation_and_ground_state": ["The learned potential PET-MAD, first guess at the structure, which DFT may not use (18 atoms): 15 s on 4 vCPUs (AMD EPYC).", "r²SCAN single point, 2 runs (18 atoms): 13 s (40 k-points, spin-polarised) and 17 s (162 k-points) on 4 vCPUs (AMD EPYC).", "r²SCAN relaxation (18 atoms, 40 k-points, 5 steps): 9 s on 16 vCPUs (AMD EPYC).", "r²SCAN single point with band energies (18 atoms, 40 k-points, bands at 58 k-points): 11 s on 16 vCPUs (AMD EPYC).", "r²SCAN single point with band energies, 2 runs (18 atoms, 40 k-points): 7 s (bands at 6 k-points) and 11 s (bands at 14 k-points) on 4 vCPUs (AMD EPYC).", "Together these used 9.5 vCPU-minutes."]}}